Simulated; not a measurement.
{"formula": "ZrTi2Mn9", "space_group": "C2/m", "property": "magnetic ground state among collinear orders", "method": {"name": "r²SCAN", "program": "dft", "known_error": "On metals of V to Ni other than oxides and halides in our tests, it told rightly whether a magnet has a net moment or is an antiferromagnet in 82 of 96, made strong magnets' net moments 14% too large on average, and gave moments to 13 of 22 that have no magnetic order. Its competing phases and elements may have used any of our builds. Put on one zero, their energies agreed within 0.13 meV per atom in nine of ten, but about one magnetic run in fifty ended in another state."}, "notes": ["The moments are spins alone, and a site's is that within a sphere whose radius is about 0.4 of its atom's shortest bond.", "A label such as Mn1 counts that element's sites, in the structure's order.", "Plain r²SCAN's moments in the antiferromagnetic metals that we tested were about right where the measured ones are large, but 1 to 2 μB too high where those are about 2 μB or less. Plain r²SCAN also gives moments, small or large, to many metals that have no magnetic order.", "r²SCAN's large moments on Mn made several metals' volumes over 5% too large in our tests."], "caution": "Some of these results are doubtful; see the notes after them.", "values": {"magnetic_order": "antiferromagnetic", "kind_of_order_is_decided_in_this_method": true, "net_moment_μB_per_formula_unit": 0.0, "site_moments_μB": {"Ti": [0.56, -0.56], "Mn1": [2.67, -2.67], "Mn2": [3.26, -3.26], "Mn4": [2.91, -2.91], "Mn3": [3.07, -3.07]}, "list_of_orders": [{"order": "the ground state's order (spins opposed in 5/6 of the Mn–Mn pairs at 2.44 Å, all at 2.51 Å, 1/3 at 2.60 Å and 2/3 of the Mn–Ti pairs at 2.84 Å)", "energy_meV_per_magnetic_atom": -242}, {"order": "spins opposed in 5/6 of the Mn–Mn pairs at 2.44 Å, all at 2.51 Å, 1/6 at 2.60 Å and 2/3 of the Mn–Ti pairs at 2.84 Å", "energy_meV_per_magnetic_atom": -213}, {"order": "spins opposed in half of the Mn–Mn pairs at 2.44 Å, all at 2.51 Å, half at 2.60 Å and all of the Mn–Ti pairs at 2.84 Å (1.0 μB on Ti)", "energy_meV_per_magnetic_atom": -203}, {"order": "Mn opposed to Ti (spins opposed in none of the Mn–Mn pairs at 2.44 Å, none at 2.51 Å, none at 2.60 Å and all of the Mn–Ti pairs at 2.84 Å) (1.3 μB on Ti)", "energy_meV_per_magnetic_atom": 0}]}, "structure": {"cell": {"a": 8.692, "b": 5.083, "c": 8.568, "beta": 110.73}, "sites": [["Zr", "2a", 0, 0, 0], ["Ti", "4i", 0.1278, 0, 0.4238], ["Mn", "2d", 0, 0.5, 0.5], ["Mn", "4i", 0.3344, 0, 0.0108], ["Mn", "4i", 0.4079, 0, 0.7338], ["Mn", "8j", 0.173, 0.2469, 0.7413]], "relaxed_in": "r²SCAN", "starting_structure": "a calculated one from the Alexandria database"}, "ground_state": {"method": "r²SCAN", "program": "dft", "energy_above_hull_meV_per_atom": 68}, "notes_on_the_results": {"notes": ["By their coarse meshes of k-points, the list's energies can be several meV off.", "The crystal's relaxation began in space group R-3m with 12 atoms in the primitive cell, and didn't keep that symmetry.", "Spins are opposed in all of the Mn1–Mn3 pairs at 2.41 Å and in all of the Mn3–Mn4 pairs at 2.42 Å.", "This is the lowest state found from 69 collinear starts. The list's distances and energies, per Mn, are from rougher runs with fewer k-points, on one structure close to the final one. With the two compared states relaxed and with the full k-points, this state lies 217 meV per Mn below the state whose large Mn spins are parallel. The list leaves out further states, from −177 up.", "In the relaxed state with parallel spins, an ion's moment is under half of its size here, so that difference isn't a coupling of the spins."]}}